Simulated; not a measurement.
{"property": "migration barrier of a dopant or an impurity", "host": "YF3", "host_structure": "orthorhombic", "guest": "Br", "defect": "interstitial Br", "charge": 1, "unpaired_electrons": 0, "choice_of_charge": "A rough first look in r²SCAN tried the charges +1 and −1. This one was taken as the lowest of those over part of the gap. It needn't be the stable one at a given Fermi level.", "definition": "The highest point of the lowest path that was found on which the guest can travel without end in at least one direction, counted from the defect's lowest form (a form is a relaxed local minimum), at a fixed charge and spin. As for diffusion in equilibrium, the path needn't pass through that form, though a guest that starts there has to get out of it first. The guest may take a host atom's site while that atom stays beside it (within 3.3 Å for the lowest form, unless the path has a lower one, and about 4.6 Å on the way, or 0.3 Å more in the larger cell). It leaves out the energy to form the defect, and any trapping at others.", "method": "Plane-wave PAW DFT in our DFT code, on the host's r²SCAN lattice, with the supercell fixed and all atoms free. Forms were relaxed from many starts and joined by climbing-image elastic bands, in r²SCAN at 420 eV, in 64 sites with one mean-value k-point. The search then went on from its low forms and hops in 256 sites with the Γ point. In all it took 145 relaxations and 102 bands in r²SCAN. r²SCAN's barrier is from single points on the deciding structures, at 520 eV with one mean-value k-point. HSE06's adds to each of those the change from r²SCAN to HSE06 in the 64-site cell, where both relaxed the forms and the bands. HSE06 had no search of its own. The barrier has no spin polarisation. Single points at 420 eV, with the searches' k-points, then tested the lowest form and the highest saddle against r²SCAN's triplet and, if that lay under 2.5 eV above, against a start with opposite spins. Warnings about magnetism can come from those. A charged cell has a uniform background, and no correction, which would nearly cancel in a barrier. There is no zero-point, thermal, spin–orbit or added dispersion term.", "known_errors": "Against measured barriers of interstitials, r²SCAN missed 13 in covalent semiconductors, mostly silicon, by 0.11 eV on average (at worst 0.75 too low); 5 of H, Li and He in TiO₂, SnO₂ and In₂O₃ by 0.42 eV on average (at worst 1.15 too low); and 10 loosely measured ones, most in nitrides, by 0.43 eV on average (at worst 1.15 too low). HSE06 did about as well. None was of a halogen or in HfO₂, ZrO₂ or Al₂O₃, and a measured barrier can include trapping or be along a harder direction. The search can miss a lower form or path. A second one, with other random starts and twice the effort, moved 3 of 97 barriers by over 0.1 eV. VASP, on the same structures, came within 0.02 eV of 18 r²SCAN barriers of closed-shell defects in hosts with a gap, on average, and 0.11 at worst.", "migration_barrier_eV": {"r2SCAN": 1.04, "HSE06": 1.04}, "r2SCAN_barrier_is_for_travel": "along [0 1 0]", "directions": {"about": "These are r²SCAN's as relaxed, and those by extent count from form A. Directions and planes are in the conventional cell, and stand for their equivalents, which together may span more dimensions than one path does. All but the lowest had a lighter search, and so are upper bounds.", "r2SCAN_barriers_by_extent_of_travel_eV": {"along [0 1 0]": 1.04, "in all three dimensions": 1.4}}, "path": {"about": "Structures and energies here are r²SCAN's as relaxed, before the final single points, and energies count from form A. A letter stands for all of a form's copies by symmetry, and a hop may be taken either way. Up to five of the lowest forms are listed, with those on the path. Other atoms than those named may lie well off their sites.", "forms": {"A": {"r2SCAN_energy_eV": 0.0, "is": "Br between the sites. Nearest to the guest are 2 F at 1.87 to 1.96 Å."}, "B": {"r2SCAN_energy_eV": 0.43, "is": "Br 1.0 Å from a site of F. Nearest to the guest are 2 F at 1.85 to 1.99 Å."}, "C": {"r2SCAN_energy_eV": 0.52, "is": "Br between the sites, with a displaced F atom 1.8 Å from it. Nearest to the guest are 2 F at 1.83 to 1.98 Å."}, "D": {"r2SCAN_energy_eV": 0.74, "is": "Br between the sites. Nearest to the guest are 1 F at 1.85 Å and 1 F at 2.13 Å."}, "E": {"r2SCAN_energy_eV": 0.81, "is": "Br 0.7 Å from a site of F, with a displaced F atom 1.9 Å from it. Nearest to the guest are 2 F at 1.86 to 2.00 Å."}}, "hops": [{"hop": 1, "between": ["A", "A"], "largest_moves": "Br by 1.3 Å", "r2SCAN_energies_along_it_eV": [0.0, 0.19, 0.76, 0.19, 0.0]}, {"hop": 2, "between": ["A", "A"], "largest_moves": "Br by 2.5 Å", "r2SCAN_energies_along_it_eV": [0.0, 0.37, 0.74, 0.91, 1.04, 0.9, 0.74, 0.28, 0.0], "is_the_highest": true}], "a_sequence_of_hops_that_repeats": [1, 2], "at_the_highest_saddle": "Nearest to the guest are 2 F at 1.94 Å."}, "r2SCAN_as_relaxed_by_sites_in_the_supercell_eV": {"64": 0.84, "256": 1.04, "64, for the larger cell's form and saddle": 0.81}, "structures": {"about": "The cells are the host's r²SCAN ones. The atoms are those within 4.5 Å of the guest, in Å from it, as r²SCAN relaxed them. The saddle needn't lie beside the lowest form.", "space_group": "Pnma (62)", "conventional_cell_ang": [[6.374, 0.0, 0.0], [0.0, 6.862, 0.0], [0.0, 0.0, 4.377]], "supercell_ang": [[12.748, 0.0, -8.754], [-12.748, 0.0, -8.754], [0.0, 13.723, 8.754]], "lowest_form": ["Br 0.00 0.00 0.00", "F -1.42 -0.97 -0.71", "F 1.65 0.82 0.65", "F 0.58 1.73 -1.84", "F 1.69 -1.95 0.82", "F -1.85 0.63 1.89", "Y 0.42 -0.81 2.63", "Y 0.23 -0.70 -2.70", "F -0.42 2.81 0.42", "F -1.54 -1.87 1.81", "F 2.40 -0.63 -1.78", "F 0.42 -2.70 -1.55", "F -2.77 1.47 -0.42", "F 0.40 1.46 2.78", "F -1.61 0.64 -2.68", "Y -3.18 -0.66 0.57", "Y 1.79 2.96 -0.30", "Y 3.48 -0.66 0.28", "Y -1.46 2.81 -1.86", "F 2.58 -0.55 2.69", "F -1.68 -2.00 -2.81", "F 3.63 1.54 -0.50", "F -2.85 -2.83 -0.37", "Y -1.49 2.77 2.53", "F 0.45 -2.97 2.79", "F -0.50 -4.05 0.46", "F 1.53 0.61 -3.90", "F 2.71 2.83 1.84", "F -4.00 -0.65 -1.64", "Y 1.72 -4.05 -0.17", "F -0.88 -0.63 4.28", "F 0.40 4.17 -1.59"], "highest_saddle": ["Br 0.00 0.00 0.00", "F 0.42 -1.77 -0.69", "F -0.42 1.77 0.69", "F 1.29 -0.57 2.16", "F -1.29 0.57 -2.16", "F -2.47 -0.30 0.70", "F 2.47 0.30 -0.70", "Y 0.95 1.75 -2.22", "Y -0.95 -1.75 2.22", "F -1.02 0.43 2.79", "F 1.02 -0.43 -2.79", "Y -2.54 1.77 -0.41", "Y 2.54 -1.77 0.42", "Y -0.88 -1.73 -2.72", "Y 0.89 1.73 2.72", "F -0.92 2.95 -1.60", "F 0.92 -2.95 1.60", "F -2.05 -2.87 0.54", "F 2.05 2.87 -0.53", "F -3.00 -1.66 -1.86", "F 3.01 1.66 1.86", "F -3.38 1.82 1.76", "F 3.38 -1.82 -1.76", "F -1.05 3.01 2.79", "F 1.05 -3.01 -2.79", "F -1.05 -3.80 -1.68", "F 1.05 3.80 1.68", "Y -4.06 -1.71 0.22", "Y 4.06 1.71 -0.22", "F -4.35 0.45 -0.62", "F 4.35 -0.45 0.62", "F -2.16 3.84 0.50", "F 2.16 -3.84 -0.50", "F -3.10 -1.79 2.66", "F 3.11 1.79 -2.65"]}, "warnings_in_any_run_including_those_set_aside": {"cutoff_below_recommended": "The cutoff of 420 eV is below the recommended 500 eV.", "changed_orbitals": "An atom's p, d or f electrons moved to other orbitals or atoms between two SCF runs.", "neb_end_point": "The first end point is at least 0.057 eV higher than another geometry on the same side of the energy maximum, so the barrier from this end point is underestimated.", "barrier_in_doubt": "The path is highest at an end point, so it has no barrier, to the accuracy of force_tolerance."}, "run_times": ["a first look at one charge, with several r²SCAN relaxations side by side, in our DFT code (65 atoms): 110 s on 16 vCPUs (AMD EPYC).", "a stretch of the search, which is many r²SCAN relaxations and elastic bands, in our DFT code, 3 runs (65 to 257 atoms): 1,745 to 6,162 s each on 16 vCPUs (AMD EPYC).", "r²SCAN single point, in our DFT code, 2 runs (65 atoms): 11 to 14 s each on 16 vCPUs (AMD EPYC).", "r²SCAN single point, at the higher cutoff and on the finer mesh, in our DFT code, 3 runs (257 atoms): 108 to 123 s each on 16 vCPUs (AMD EPYC).", "relaxations in r²SCAN and then in HSE06, in our DFT code (65 atoms): 52 s on 16 vCPUs (AMD EPYC).", "elastic bands in r²SCAN and then in HSE06, with their ends' relaxations, in our DFT code, 2 runs (65 atoms): 228 to 319 s each on 16 vCPUs (AMD EPYC).", "HSE06 single point, in our DFT code (65 atoms): 56 s on 16 vCPUs (AMD EPYC).", "r²SCAN single points that test a closed shell against spin-polarised states, in our DFT code, 3 runs (65 to 257 atoms): 32 to 170 s each on 16 vCPUs (AMD EPYC)."]}